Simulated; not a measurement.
{"formula": "Te2Se", "space_group": "P6_3mc", "property": "phonon spectrum", "method": {"name": "harmonic phonons by finite displacements in r²SCAN+rVV10", "program": "The DFT code for the forces and phonopy 4.13 for the dynamical matrices, with our own scripts for the force constants, their interpolation and the sums", "known_error": "In our tests of r²SCAN on insulators without moments, the highest optical frequency at Γ, without any longitudinal shift, was typically 1.3% from the measured one (91 crystals) and the entropy at 298 K 1.2% (62), with nine in ten within about 6 and 4%, but one soft polar mode was 30% too low. Those tests had phonopy's usual interpolation, and not this one, which hasn't been tested against measurement. It's least sure for the softest sound waves, which it can make too stiff or too soft, and so for the displacements, above all in layers, chains or molecules."}, "notes": ["The force constants are from frozen waves at 4 distinct wavevectors, on a superlattice that is at least 8 Å across.", "The LO–TO splitting is from Born charges and ε∞ found by perturbation theory with r²SCAN.", "The sums over the modes are given whether or not the crystal survives to each temperature, and leave out anharmonicity and thermal expansion.", "An instability between the calculated wavevectors could be missed, as could a weak one to a uniform strain.", "The Debye temperature is that of a Debye spectrum with the same mean frequency, and can lie far from the usual one, which rests on the sound waves.", "The values leave out spin–orbit coupling.", "The remaining notes are on the crystal's structure and ground state.", "Without spin–orbit coupling, a narrow gap in r²SCAN+rVV10 of a compound of Sb, Te, Hg or Tl can be too wide as well as too narrow.", "With spin–orbit coupling a gap in r²SCAN+rVV10 is usually too narrow, so it needn't be nearer the real one than the gap without."], "caution": "Some of these results are doubtful; see the notes after them.", "structure": {"cell": {"a": 4.07, "c": 12.738}, "sites": [["Te", "2a", 0, 0, 0], ["Te", "2b", "1/3", "2/3", 0.1472], ["Se", "2b", "1/3", "2/3", 0.7738]], "relaxed_in": "r²SCAN+rVV10", "starting_structure": "a calculated one from the Open Quantum Materials Database"}, "values": {"has_imaginary_modes": false, "highest_frequency_cm-1": 204, "optical_frequencies_at_gamma_cm-1": [20, 20, 40, 67, 67, 85, 85, 112, 112, 113, 113, 130, 136, 201, 203], "frequencies_at_zone_boundary_cm-1": {"A": [14, 14, 14, 14, 28, 28, 77, 77, 77, 77, 112, 112, 112, 112, 134, 134, 204, 204], "M": [37, 50, 52, 60, 62, 76, 78, 84, 86, 92, 106, 109, 114, 117, 123, 123, 174, 182], "L": [51, 51, 58, 58, 63, 63, 81, 81, 89, 89, 108, 108, 115, 115, 123, 123, 178, 178]}, "dispersion_cm-1": {"(ζ, 0, 0)": {"ζ = 0": [0, 0, 0, 20, 20, 40, 67, 85, 85, 112, 112, 112, 113, 130, 136, 163, 201, 203], "ζ = 1/8*": [11, 31, 34, 34, 44, 48, 69, 85, 107, 108, 113, 115, 117, 125, 138, 166, 193, 195], "ζ = 1/4*": [18, 28, 47, 52, 72, 73, 76, 86, 98, 101, 108, 110, 115, 117, 154, 161, 177, 181], "ζ = 3/8*": [38, 39, 46, 59, 65, 80, 82, 88, 95, 96, 101, 105, 113, 115, 137, 137, 174, 181], "ζ = 1/2": [37, 50, 52, 60, 62, 76, 78, 84, 86, 92, 106, 109, 114, 117, 123, 123, 174, 182]}, "(ζ, ζ, 0)": {"ζ = 0": [0, 0, 0, 20, 20, 40, 67, 85, 85, 112, 112, 112, 113, 130, 136, 163, 201, 203], "ζ = 1/6*": [22, 29, 52, 59, 75, 80, 82, 88, 93, 96, 108, 109, 110, 112, 159, 164, 168, 169], "ζ = 1/4*": [44, 49, 56, 70, 80, 81, 90, 90, 93, 95, 99, 103, 104, 105, 142, 142, 159, 161], "ζ = 1/3*": [51, 60, 60, 72, 87, 87, 89, 89, 96, 96, 96, 99, 102, 102, 141, 144, 144, 145], "ζ = 1/2": [37, 50, 52, 60, 62, 76, 78, 84, 86, 92, 106, 109, 114, 117, 123, 123, 174, 182]}, "(0, 0, ζ)": {"ζ = 0": [0, 0, 0, 20, 20, 40, 67, 67, 85, 85, 112, 112, 113, 113, 131, 136, 203, 204], "ζ = 1/8*": [4, 4, 7, 20, 20, 40, 68, 68, 84, 84, 112, 112, 113, 113, 131, 135, 203, 204], "ζ = 1/4*": [8, 8, 15, 18, 18, 37, 70, 70, 83, 83, 112, 112, 112, 112, 132, 135, 204, 204], "ζ = 3/8*": [12, 12, 17, 17, 22, 33, 73, 73, 80, 80, 112, 112, 112, 112, 133, 135, 204, 204], "ζ = 1/2": [14, 14, 14, 14, 28, 28, 77, 77, 77, 77, 112, 112, 112, 112, 134, 134, 204, 204]}}, "density_of_states": {"bin_width_cm-1": 20, "percent_of_modes": [1, 6, 13, 13, 22, 22, 6, 6, 9, 2, 0]}, "mean_frequency_cm-1": 97, "mean_frequency_by_element_cm-1": {"Te": 94, "Se": 104}, "debye_temperature_of_the_mean_frequency_K": 187, "widest_gap_cm-1": 0, "zero_point_energy_meV_per_atom": 18.1, "vibrational_free_energy_meV_per_atom": {"50 K": 16, "100 K": 8, "200 K": -23, "298 K": -66, "600 K": -242, "1000 K": -536}, "vibrational_entropy_J_per_K_mol_atoms": {"50 K": 9.1, "100 K": 21.4, "200 K": 37.1, "298 K": 46.7, "600 K": 64.0, "1000 K": 76.7}, "isochoric_heat_capacity_J_per_K_mol_atoms": {"50 K": 13.9, "100 K": 20.9, "200 K": 23.8, "298 K": 24.4, "600 K": 24.8, "1000 K": 24.9}, "isochoric_specific_heat_at_298_K_J_per_g_K": 0.219, "mean_on_site_force_constant_N_per_m": {"Te": 82, "Se": 55}, "rms_displacement_along_one_axis_at_298_K_Å": {"Te": 0.133, "Se": 0.13}, "rms_displacement_along_one_axis_at_0_K_Å": {"Te": 0.044, "Se": 0.049}, "rms_displacement_by_axis_at_298_K_Å": {"Te": {"c": 0.168, "perpendicular to c": 0.113}, "Se": {"c": 0.149, "perpendicular to c": 0.12}}}, "ground_state": {"method": "r²SCAN+rVV10", "program": "dft", "energy_above_hull_meV_per_atom": 56, "magnetic_order": "none"}, "notes_on_the_results": {"notes": ["For the interpolation, each force constant, apart from the dipoles' part, which is summed by Ewald's method, is shared among its pair's periodic images, with weights that fall as the seventh power of their distance, and the shares are then adjusted to meet Born and Huang's conditions of rotational invariance and zero stress. That leaves the modes at the superlattice's own wavevectors as they were calculated.", "The optical frequencies at Γ are without the shift of the longitudinal modes, which takes none above the highest.", "The zone's boundary is listed only where a wave doubles the cell. The softest mode there has 81% of its kinetic energy on Te and 19% on Se, and moves the atoms mostly perpendicular to c. Te moves furthest.", "The spectrum has no gap wider than 6 cm⁻¹.", "The displacements are rough, since they rest on long waves that slide layers, chains or molecules past one another.", "The dispersion's lines are in the reciprocal axes of the conventional cell, and run from Γ up to the wave that doubles the primitive cell. A point with * is interpolated, which is least sure for the lowest branches, and can make a real mode imaginary, or an imaginary one real. At ζ = 0 the longitudinal modes have their shift for that direction. On a superlattice under 10 Å across, a low mode with * can be off by half or more, as one was in our test of HfVGe.", "The remaining notes are on the crystal's structure and ground state.", "The crystal's relaxation began in space group Cmc2_1 with 6 atoms in the primitive cell, and ended within 0.03 Å of the higher symmetry of space group P6_3mc.", "The crystal lies 56 meV per atom above another structure of this formula, one from our own calculations in space group C2, whose strongest bonds, judged by their lengths, form chains."]}, "run_times": {"this_property": ["r²SCAN+rVV10 single point (6 atoms, 400 k-points): 21 s on 4 vCPUs (AMD EPYC).", "r²SCAN+rVV10 single point, 21 runs: from 18 s (6 atoms, 400 k-points) to 57 s (12 atoms, 200 k-points) on 16 vCPUs (AMD EPYC), summing to 12 min.", "r²SCAN DFPT permittivity and Born charges with their ground state (6 atoms, 243 k-points, 784-point k-mesh for the density and further k-points of its own for the field's response): 88 s on 16 vCPUs (AMD EPYC).", "phonopy, phonon spectrum and thermal properties from given force constants (6 atoms): 2 s on 4 vCPUs (AMD EPYC).", "phonopy, phonon spectrum and thermal properties from given force constants (6 atoms): 4 s on 1 vCPU (Intel Xeon).", "phonopy, phonon density of states from given force constants (6 atoms): 1 s on 1 vCPU (Intel Xeon).", "phonopy, phonon dispersion from given force constants (6 atoms): 1 s on 1 vCPU (Intel Xeon).", "Together these used 3.7 vCPU-hours."]}}